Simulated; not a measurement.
{"formula": "NdVO4", "space_group": "I4_1/amd", "property": "an insulator's quasiparticle gap, as photoemission measures it", "method": {"name": "G₀W₀, starting from the crystal as relaxed in r²SCAN", "program": "dft", "settings": {"start": "HSE06"}, "as_run": ["G₀W₀ from HSE06, by the DFT code, on the structure that r²SCAN relaxed in the DFT code, with the screening's full dependence on frequency and without spin–orbit coupling or phonons."], "by_quantity": ["band gap, least direct gap: G₀W₀ from HSE06"], "in_general": "One step of many-body perturbation theory corrects a starting functional's band edges for screened exchange and correlation. Excitons, phonons and spin–orbit coupling, which usually lower absorption edges, are left out. Started from r²SCAN it averaged 0.1 eV above 24 simple solids' measured gaps, and started from HSE06 0.3, scattering by 0.2. Those tests extrapolated the basis, where this calculation takes the DFT code's correction for it, and their errors needn't hold where compact d or f levels form a band edge. The DFT code calculates the quasiparticle levels. Our own scripts extrapolate them in k-points, apply the DFT code's correction for the incomplete basis, interpolate the corrections onto the crystal's denser bands, and for heavy atoms may estimate spin–orbit coupling from its effect in r²SCAN.", "caveats": ["Our PAW files hold the 4f electrons of Nd in the core, as those of a trivalent ion, so its 4f moments and levels are left out unless a method treats that shell by name."]}, "notes": ["G₀W₀ from HSE06, by the DFT code, on the structure that r²SCAN relaxed in the DFT code, with the screening's full dependence on frequency and without spin–orbit coupling or phonons."], "caution": "Some of these results are doubtful; see the notes after them.", "structure": {"origin_choice": 2, "cell": {"a": 7.362, "c": 6.437}, "sites": [["Nd", "4a", 0, 0.75, 0.125], ["V", "4b", 0, 0.25, 0.375], ["O", "16h", 0, 0.0708, 0.2062]], "relaxed_in": "r²SCAN", "starting_structure": "a measured one from the Crystallography Open Database"}, "values": {"band_gap_by_G₀W₀_from_HSE06_in_eV": 5.29, "least_direct_gap_by_G₀W₀_from_HSE06_in_eV": 5.29, "excess_of_the_least_direct_gap_over_the_band_gap_by_G₀W₀_from_HSE06_in_eV": 0}, "notes_on_the_results": {"notes": ["Band gap by G₀W₀: 5.29 eV, direct, at Γ. Other k-points, in another valley or along a flat band, lie so near an edge in energy that whether the gap is direct is too close to tell. Taken at face value, the valence band is about as high at a point near k = (0, 0, 0.29) as at Γ. Here k is in the reciprocal axes of the conventional cell.", "In HSE06, G₀W₀'s two edge states lie 4.52 eV apart. With bare exact exchange in place of HSE06's exchange and correlation they would lie 14.9 eV apart, so screening takes back 9.6 eV. The quasiparticles' weights Z are 0.77 at the top and 0.79 at the bottom.", "Convergence: 45 k-points, with the screening and the empty bands cut off at 100 eV, give an unconverged 5.50 eV between the final edge states. Extrapolating the mesh, from 27 and 45 points, changes that by 0.00 eV. The DFT code's own correction for the incomplete basis, taken from two further runs on that finer mesh, one without it and one with it and with the program's own choice of bands and screening cutoff, changes those states' separation by −0.21 eV. The numerical error is about ±0.25 eV, mostly from the basis. That error's share from the basis isn't measured for this crystal, but is taken as 40% of the correction, and at least 0.25 eV.", "The compact d levels of V converge very slowly with the basis in GW, so where they form a band edge, the gap rests on the DFT code's correction for that basis, and may be off by a few tenths of an eV. But its accuracy isn't established for V, where the error may be larger. The 4f electrons of Nd are held in the core, so this is the gap between the other bands, and any 4f level inside it is missed."], "on_the_method": {"caveats": ["The compact d levels of V converge very slowly with the basis in GW, so where they form a band edge, the gap rests on the DFT code's correction for that basis, and may be off by a few tenths of an eV. But its accuracy isn't established for V, where the error may be larger.", "The numerical error is about ±0.25 eV, mostly from the basis. That error's share from the basis isn't measured for this crystal, but is taken as 40% of the correction, and at least 0.25 eV."], "uncertainty_of_the_calculation": {"band gap": "0.25 eV"}}}, "run_times": {"this_calculation": ["G₀W₀@HSE06 quasiparticle energies with their ground state (12 atoms, 3×3×3 k-mesh, 444 bands, 100 eV screening cutoff): 8.4 min on 4 vCPUs (AMD EPYC).", "G₀W₀@HSE06 quasiparticle energies with their ground state (12 atoms, 45 k-points, 444 bands, 100 eV screening cutoff): 17 min on 16 vCPUs (AMD EPYC).", "G₀W₀@HSE06 quasiparticle energies without the basis correction, with their ground state (12 atoms, 45 k-points, 444 bands, 100 eV screening cutoff): 66 s on 4 vCPUs (Intel Xeon).", "G₀W₀@HSE06 quasiparticle energies with the basis correction, with their ground state (12 atoms, 45 k-points, 316 bands, 100 eV screening cutoff): 72 s on 4 vCPUs (Intel Xeon).", "r²SCAN single point with band energies (12 atoms, 45 k-points, bands at 11 k-points): 3 s on 4 vCPUs (AMD EPYC).", "Together these used 5.2 vCPU-hours."]}}